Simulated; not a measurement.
{"formula": "Ba2InO3Cl", "space_group": "P4/nmm", "property": "phonon spectrum", "method": {"name": "harmonic phonons by finite displacements in r²SCAN", "program": "The DFT code for the forces and phonopy 4.13 for the interpolation, with our own scripts for the force constants and sums", "known_error": "In our tests of r²SCAN on insulators without moments, the highest optical frequency at Γ, without any longitudinal shift, was typically 1.3% from the measured one (91 crystals) and the entropy at 298 K 1.2% (62), with nine in ten within about 6 and 4%, but one soft polar mode was 30% too low."}, "notes": ["The force constants are from frozen waves at 8 distinct wavevectors, on a superlattice that is at least 11 Å across.", "The LO–TO splitting is from Born charges and ε∞ found by perturbation theory with r²SCAN.", "The optical frequencies at Γ are without the shift of the longitudinal modes.", "The sums over the modes are given whether or not the crystal survives to each temperature, and leave out anharmonicity and thermal expansion.", "An instability between the calculated wavevectors could be missed, as could a weak one to a uniform strain.", "The Debye temperature is that of a Debye spectrum with the same mean frequency, and can lie far from the usual one, which rests on the sound waves.", "The dispersion's lines are in the reciprocal axes of the conventional cell, and run from Γ up to the wave that doubles the primitive cell. A point with * is interpolated, which is least sure for the lowest branches, and can make a real mode imaginary. At ζ = 0 the longitudinal modes have their shift for that direction.", "The remaining notes are on the crystal's structure and ground state.", "The gap in r²SCAN is typically 20 to 30% too narrow, by our tests."], "values": {"has_imaginary_modes": false, "highest_frequency_cm-1": 629, "optical_frequencies_at_gamma_cm-1": [40, 40, 62, 62, 69, 69, 84, 95, 104, 104, 114, 114, 131, 140, 147, 151, 151, 159, 159, 168, 168, 169, 174, 176, 176, 209, 210, 248, 248, 248, 248, 331, 395, 528, 528, 529, 529, 551, 575], "highest_longitudinal_frequency_at_gamma_cm-1": 615, "frequencies_at_zone_boundary_cm-1": {"Z": [20, 20, 31, 31, 35, 63, 66, 66, 67, 67, 106, 106, 112, 112, 120, 130, 144, 153, 153, 156, 156, 162, 169, 169, 173, 176, 176, 190, 210, 210, 248, 248, 248, 248, 395, 396, 528, 528, 529, 529, 551, 615], "M": [54, 54, 68, 68, 87, 87, 92, 92, 102, 102, 105, 105, 110, 110, 134, 134, 144, 144, 152, 152, 159, 159, 162, 162, 178, 178, 239, 239, 244, 244, 257, 257, 267, 267, 339, 339, 378, 378, 505, 505, 629, 629], "A": [55, 55, 67, 67, 88, 88, 93, 93, 97, 97, 110, 110, 111, 111, 134, 134, 144, 144, 145, 145, 162, 162, 167, 167, 175, 175, 239, 239, 244, 244, 257, 257, 267, 267, 339, 339, 378, 378, 505, 505, 629, 629], "X": [68, 68, 71, 71, 84, 84, 85, 85, 95, 95, 115, 115, 121, 121, 134, 134, 149, 149, 154, 154, 167, 167, 183, 183, 184, 184, 221, 221, 253, 253, 269, 269, 307, 307, 344, 344, 501, 501, 529, 529, 589, 589], "R": [68, 68, 73, 73, 82, 82, 84, 84, 95, 95, 119, 119, 121, 121, 130, 130, 154, 154, 154, 154, 162, 162, 183, 183, 184, 184, 221, 221, 253, 253, 269, 269, 307, 307, 344, 344, 500, 500, 529, 529, 589, 589]}, "dispersion_cm-1": {"(ζ, 0, 0)": {"ζ = 0": [0, 0, 0, 40, 40, 62, 69, 69, 69, 84, 95, 104, 114, 114, 124, 131, 140, 147, 151, 158, 159, 168, 168, 169, 174, 176, 176, 176, 209, 210, 248, 248, 248, 331, 351, 395, 528, 529, 529, 551, 575, 578], "ζ = 1/4*": [46, 53, 57, 66, 67, 71, 75, 77, 87, 91, 108, 112, 113, 119, 131, 136, 142, 144, 152, 155, 162, 164, 165, 171, 186, 187, 194, 198, 231, 236, 257, 258, 300, 322, 343, 358, 504, 526, 528, 529, 584, 593], "ζ = 1/2": [68, 68, 71, 71, 84, 84, 85, 85, 95, 95, 115, 115, 121, 121, 134, 134, 149, 149, 154, 154, 167, 167, 183, 183, 184, 184, 221, 221, 253, 253, 269, 269, 307, 307, 344, 344, 501, 501, 529, 529, 589, 589]}, "(ζ, ζ, 0)": {"ζ = 0": [0, 0, 0, 40, 40, 62, 69, 69, 69, 84, 95, 104, 114, 114, 124, 131, 140, 147, 151, 158, 159, 168, 168, 169, 174, 176, 176, 176, 209, 210, 248, 248, 248, 331, 351, 395, 528, 529, 529, 551, 575, 578], "ζ = 1/4": [55, 63, 64, 67, 69, 75, 80, 82, 88, 96, 102, 109, 113, 132, 132, 140, 140, 149, 157, 159, 164, 170, 172, 174, 180, 192, 213, 220, 227, 228, 238, 244, 294, 325, 348, 364, 462, 462, 509, 520, 614, 616], "ζ = 1/2": [54, 54, 68, 68, 87, 87, 92, 92, 102, 102, 105, 105, 110, 110, 134, 134, 144, 144, 152, 152, 159, 159, 162, 162, 178, 178, 239, 239, 244, 244, 257, 257, 267, 267, 339, 339, 378, 378, 505, 505, 629, 629]}, "(0, 0, ζ)": {"ζ = 0": [0, 0, 0, 40, 40, 62, 62, 69, 69, 84, 104, 104, 106, 114, 114, 131, 147, 151, 151, 159, 159, 163, 168, 168, 174, 176, 176, 189, 209, 210, 248, 248, 248, 248, 395, 396, 528, 528, 529, 529, 551, 615], "ζ = 1/4*": [12, 12, 22, 36, 36, 64, 64, 68, 68, 73, 105, 105, 113, 113, 114, 131, 146, 152, 152, 158, 158, 162, 169, 169, 173, 176, 176, 190, 210, 210, 248, 248, 248, 248, 395, 396, 528, 528, 529, 529, 551, 615], "ζ = 1/2": [20, 20, 31, 31, 35, 63, 66, 66, 67, 67, 106, 106, 112, 112, 120, 130, 144, 153, 153, 156, 156, 162, 169, 169, 173, 176, 176, 190, 210, 210, 248, 248, 248, 248, 395, 396, 528, 528, 529, 529, 551, 615]}}, "density_of_states": {"bin_width_cm-1": 40, "percent_of_modes": [1, 14, 17, 17, 15, 7, 8, 3, 4, 3, 1, 1, 5, 2, 2, 3]}, "mean_frequency_cm-1": 215, "mean_frequency_by_element_cm-1": {"Ba": 101, "In": 177, "O": 325, "Cl": 149}, "debye_temperature_of_the_mean_frequency_K": 412, "widest_gap_cm-1": 0, "zero_point_energy_meV_per_atom": 39.9, "vibrational_free_energy_meV_per_atom": {"50 K": 39, "100 K": 36, "200 K": 18, "298 K": -10, "600 K": -136, "1000 K": -361}, "vibrational_entropy_J_per_K_mol_atoms": {"50 K": 3.5, "100 K": 10.8, "200 K": 22.7, "298 K": 31.2, "600 K": 47.5, "1000 K": 60.0}, "isochoric_heat_capacity_J_per_K_mol_atoms": {"50 K": 7.0, "100 K": 14.1, "200 K": 20.0, "298 K": 22.2, "600 K": 24.2, "1000 K": 24.7}, "isochoric_specific_heat_at_298_K_J_per_g_K": 0.329, "mean_on_site_force_constant_N_per_m": {"Ba": 99, "In": 274, "O": 124, "Cl": 49}, "rms_displacement_along_one_axis_at_298_K_Å": {"Ba": 0.092, "In": 0.073, "O": 0.115, "Cl": 0.112}, "rms_displacement_along_one_axis_at_0_K_Å": {"Ba": 0.038, "In": 0.033, "O": 0.067, "Cl": 0.059}, "rms_displacement_by_axis_at_298_K_Å": {"Ba": {"c": 0.087, "perpendicular to c": 0.095}, "In": {"c": 0.081, "perpendicular to c": 0.068}, "O": {"c": 0.113, "perpendicular to c": 0.117}, "Cl": {"c": 0.119, "perpendicular to c": 0.108}}}, "structure": {"origin_choice": 2, "cell": {"a": 4.238, "c": 15.067}, "sites": [["Ba", "2c", 0.25, 0.25, 0.0946], ["Ba", "2c", 0.25, 0.25, 0.3511], ["In", "2c", 0.25, 0.25, 0.7868], ["O", "2c", 0.25, 0.25, 0.9255], ["O", "4f", 0.75, 0.25, 0.237], ["Cl", "2c", 0.25, 0.25, 0.5751]], "relaxed_in": "r²SCAN", "starting_structure": "a calculated one from the Materials Project"}, "ground_state": {"method": "r²SCAN", "program": "dft", "energy_above_hull_meV_per_atom": 0, "magnetic_order": "none"}, "notes_on_the_results": {"notes": ["The zone's boundary is listed only where a wave doubles the cell. The softest mode there has 61% of its kinetic energy on Ba and 25% on In, and moves the atoms mostly perpendicular to c. Ba moves furthest.", "The spectrum has no gap wider than 6 cm⁻¹."]}, "run_times": {"this_property": ["r²SCAN single point (14 atoms, 128 k-points): 22 s on 4 vCPUs (AMD EPYC).", "r²SCAN single point, 54 runs: from 14 s (14 atoms, 128 k-points) to 74 s (56 atoms, 32 k-points) on 16 vCPUs (AMD EPYC), summing to 32 min.", "r²SCAN DFPT permittivity and Born charges with their ground state (14 atoms, 32 k-points, further k-points of its own for the field's response): 14 s on 16 vCPUs (AMD EPYC).", "phonopy, phonon spectrum and thermal properties from given force constants (14 atoms): 3 s on 4 vCPUs (AMD EPYC).", "phonopy, phonon density of states from given force constants (14 atoms): 2 s on 4 vCPUs (AMD EPYC).", "phonopy, phonon dispersion from given force constants (14 atoms): 2 s on 4 vCPUs (AMD EPYC).", "Together these used 8.6 vCPU-hours."]}}